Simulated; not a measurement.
{"fragment": "Al(CH3CH(CH2)CH3)2(acac)", "formula": "AlC13H25O2", "abbreviations": {"CH3CH(CH2)CH3": "isobutyl, C4H9", "acac": "acetylacetonate, C5H7O2"}, "face": "IrAl(110)", "about": "Part of a network of reactions for the thermal atomic layer deposition of IrAl on itself. The slab was cut from the crystal at rev-vdW-DF2's lattice (a = 3.006 Å), and is 6.5 Å thick, with its lowest 50% of atoms held and Al and Ir outermost. In rev-vdW-DF2 it had the lowest surface energy, by only 1 to 3%, of 8 endings of 5 low-index faces that aren't polar, each in its smallest cell, at chemical potentials midway between those of the film's equilibria with its two neighbouring solids. In rev-vdW-DF2's tests of this slab with Cl, CO and an adatom, a finer k-mesh than the energies' moved an energy of adsorption by up to 0.04 eV (2.2%), a wider cell (where the site was the same) by 0.02 eV (1.0%), and more held layers by 0.08 eV (4.1%), where the percentages are of those energies' mean size.", "method": "Plane-wave PAW DFT. rev-vdW-DF2 made the structures and vibrations, from starts that learned potentials proposed, and r²SCAN+rVV10, optB88-vdW and RPBE are single points on those structures. optB88-vdW is close kin to rev-vdW-DF2, so their agreement shows little, and RPBE has no dispersion, so it binds large fragments too weakly. A star marks what is adsorbed. Each fragment is alone in its cell on a clean face, where a film that grows is crowded and rough. Energies are electronic, with no zero-point energy unless they say so. The slab is Al56Ir56, with its lowest 56 atoms held, in a cell of 1.79 nm² by 27.5 Å, with a dipole correction. Its k-mesh is 2×2 shifted for structures and 2×2 shifted for energies, which are extrapolated from a Gaussian smearing of 0.2 eV. Each energy had a search for lower electronic states. rev-vdW-DF2's also tested for a magnet, and the other methods have spin only where it found one. Free molecules and solids were relaxed in rev-vdW-DF2 too, in cells and meshes of their own, and each method has one cutoff for them and the slab. Atoms count as bonded within 1.22 times the sum of their covalent radii plus 0.1 Å, and hollows of different stacking aren't told apart. Wavenumbers are with the slab held still, so by the reduced mass the stretch of a bond to one of its atoms is too low, by up to about half where that atom is much the lighter.", "search": "The learned potential PET-MAD relaxed 112 starts, which were made by docking it at random sites. It then tried 96 changes to the lowest. Another learned potential relaxed 144 more starts. DFT relaxed 4 of the proposed structures.", "known_errors": ["Against 9 binding energies of H, O and small molecules on Ru, Rh and Ir, derived from measurements, the mean absolute error was 0.33 eV (29% of the mean size) in rev-vdW-DF2, 0.49 (43%) in r²SCAN+rVV10, 0.33 (29%) in optB88-vdW and 0.29 (25%) in RPBE. In rev-vdW-DF2, all of them were too strong. RPBE's error is mostly that of NH₃ and two alkanes, which it binds too weakly or not at all. In rev-vdW-DF2, 7 differences between them of over 0.2 eV (0.61 on average) were 25% off, and 100% had the right sign. So rev-vdW-DF2 missed our pass mark (0.2 eV and 25%, with differences under 50% off and 85% right in sign). Trends between faces are barely tested. No measured case had a halogen, a precursor or a large ligand, or was on Mo or a compound.", "In all 26 whole reactions that were checked against tabulated enthalpies (of metal halides, carbonyls and RuO₄), all four methods put the way from the gaseous precursor to the film too far uphill, by a mean 1.6 to 1.9 eV a molecule (47% to 57% of the mean size). Their spread doesn't show this error, and how it's shared among the steps is unknown.", "A random 75 early fragments were searched again, about three times as hard and from another seed. In rev-vdW-DF2 that found a state over 0.1 eV lower (3% of a mean formation energy) in 6 of them, by at most 0.8 eV. The larger ones among them had had about 50 to 65 starts on PET-MAD, where later ones have 112."], "first_starts_that_became_something_else_on_PET-MAD": {"Al(CH3CH(CH2)CH3)(acac)* + CH3CH(CH2)CH3*": 10, "Al(CH3C(O)CC(CH3)O)(CH3CH(CH2)CH3)2* + H*": 2}, "adsorption_energy_eV": {"reaction": "Al(CH3CH(CH2)CH3)2(acac)(g) → Al(CH3CH(CH2)CH3)2(acac)*", "rev-vdW-DF2": -1.95, "r²SCAN+rVV10": -2.28, "optB88-vdW": -1.98, "RPBE": 0.79, "range": "3.07 eV, 175% of their mean size (0.33 eV without RPBE)", "signs": "differ, but only by RPBE's"}, "formation_energy_eV": {"reaction": "Al(solid) + 13 CH4(g) + 2 H2O(g) → Al(CH3CH(CH2)CH3)2(acac)* + 15.5 H2(g)", "rev-vdW-DF2": 6.6, "r²SCAN+rVV10": 7.48, "optB88-vdW": 6.15, "RPBE": 11.71, "range": "5.56 eV, 70% of their mean size (1.33 eV without RPBE)", "signs": "agree"}, "desorption": {"about": "Whole, by detailed balance with an ideal gas, assuming that every collision sticks with no barrier, on 15 sites a nm². It may react sooner. The adsorbate's atoms vibrate harmonically on a rigid slab, with imaginary modes and those under 50 cm⁻¹ raised to that, which understates the entropy of what is loosely bound.", "°C": [200, 300, 400], "rev-vdW-DF2_zero_point_change_on_adsorbing_eV": -0.05, "free_energy_of_adsorption_at_10_Pa_eV": {"rev-vdW-DF2": [-0.26, 0.1, 0.47], "r²SCAN+rVV10": [-0.6, -0.23, 0.13], "optB88-vdW": [-0.3, 0.07, 0.43]}, "log10_rate_constant_per_s": {"rev-vdW-DF2": [0.9, 4.6, 7.1], "r²SCAN+rVV10": [-2.7, 1.6, 4.6], "optB88-vdW": [0.5, 4.3, 6.9], "range": [3.6, 3.0, 2.5]}, "unbound_at_this_structure_or_too_weakly_bound_for_a_rate_in": ["RPBE"]}, "in_rev-vdW-DF2": {"bonded": "H to 1 Ir; C to 1 Ir (×2); O to 1 Al (×2); C to 1 Al and 1 Ir", "bonds_to_the_slab_Å": {"H16–Ir(s)": [1.9], "C32–Ir(s)": [2.17], "O33–Al(s)": [1.95], "C34–Ir(s)": [2.21], "C36–Ir(s)": [2.2], "C36–Al(s)": [2.54], "O41–Al(s)": [1.89]}, "own_bonds_Å": {"Al1–C2": 1.98, "C2–C5": 1.54, "C5–C7": 1.53, "C5–C11": 1.53, "Al1–C15": 1.98, "C15–H16": 1.17, "C15–C18": 1.53, "C18–C20": 1.53, "C18–C24": 1.53, "C28–C32": 1.51, "Al1–O33": 1.87, "C32–O33": 1.44, "C32–C34": 1.45, "C34–C36": 1.5, "C36–C37": 1.52, "Al1–O41": 1.88, "C36–O41": 1.47}, "bader_charge_e": -1.13, "bader_charges_e": {"Al1": 2.37, "C2": -0.66, "C5": 0.09, "C7": 0.03, "C11": 0.02, "C15": -0.64, "C18": 0.08, "C20": -0.0, "C24": 0.03, "C28": 0.03, "C32": 0.33, "O33": -1.38, "C34": -0.11, "C36": 0.29, "C37": 0.03, "O41": -1.39}, "work_function_eV": {"clean": 5.18, "with_it": 4.62}, "d_band_centre_of_the_bonded_atoms_when_clean_eV": -1.7, "largest_move_of_a_slab_atom_Å": 0.28, "wavenumbers_cm-1": "16 43 49 51 87 91 101 109 121 131 141 157 171 186 218 234 237 245 250 255 274 281 292 298 303 323 331 348 373 382 387 409 428 460 481 508 537 549 563 591 605 652 662 710 750 759 799 801 882 895 896 899 930 938 941 941 955 987 994 1005 1010 1017 1036 1050 1102 1107 1145 1145 1149 1161 1173 1190 1221 1233 1286 1300 1301 1308 1344 1348 1349 1351 1364 1367 1368 1392 1409 1419 1420 1420 1425 1431 1432 1441 1444 1447 1452 1454 2269 2771 2863 2886 2905 2907 2920 2925 2928 2932 2934 2940 2941 2969 2981 2984 2987 2996 2998 3000 3000 3003 3005 3006 3029", "poses_and_their_eV_above_it_on_the_structures_mesh": [["H to 1 Ir; C to 1 Ir (×2); O to 1 Al (×2); C to 1 Al and 1 Ir", 0.0], ["C to 1 Al and 1 Ir; O to 1 Al (×2); C to 1 Ir (×2)", 0.03], ["Al to 2 Al and 1 Ir; C to 1 Ir (×2); O to 1 Al (×2); C to 1 Al and 1 Ir", 0.03], ["Al to 1 Al and 1 Ir; C to 1 Ir (×3); O to 1 Al and 1 Ir; O to 1 Al", 0.04]], "structure_Å": "Al1 0.00 0.00 3.08; C2 -0.33 0.67 4.91; H3 -1.08 1.49 4.92; H4 0.60 1.14 5.28; C5 -0.76 -0.41 5.92; H6 0.03 -1.18 5.94; C7 -0.89 0.16 7.33; H8 0.05 0.62 7.66; H9 -1.67 0.93 7.36; H10 -1.15 -0.62 8.06; C11 -2.06 -1.11 5.51; H12 -1.99 -1.55 4.50; H13 -2.32 -1.91 6.21; H14 -2.90 -0.40 5.50; C15 0.88 -1.74 2.77; H16 0.97 -1.63 1.62; H17 0.18 -2.59 2.90; C18 2.28 -2.09 3.28; H19 2.76 -2.79 2.55; C20 3.17 -0.85 3.39; H21 4.21 -1.12 3.64; H22 3.20 -0.29 2.43; H23 2.80 -0.17 4.17; C24 2.22 -2.85 4.61; H25 1.62 -3.76 4.52; H26 3.23 -3.14 4.93; H27 1.78 -2.23 5.40; C28 -3.41 1.34 2.78; H29 -3.19 1.11 3.84; H30 -4.13 0.59 2.41; H31 -3.88 2.33 2.74; C32 -2.12 1.29 2.00; O33 -1.56 -0.04 2.06; C34 -1.30 2.48 1.97; H35 -1.78 3.36 2.42; C36 0.20 2.61 1.88; C37 0.82 3.44 2.99; H38 0.40 4.46 2.99; H39 1.91 3.52 2.84; H40 0.63 2.98 3.97; O41 0.76 1.25 1.90; Ir(s) 0.58 -1.62 -0.24; Ir(s) -2.07 2.01 -0.05; Al(s) -1.88 -0.71 0.26; Al(s) 0.72 0.95 0.03; Ir(s) 0.45 3.56 -0.09"}, "run_times": ["a search for a fragment's poses with the learned potential PET-MAD (153 atoms): 1,328 s on 16 vCPUs (AMD EPYC).", "relaxations with a learned potential, and not DFT (153 atoms): 42 s on one shared H100.", "rev-vdW-DF2 relaxation of a slab, 5 runs (112 to 153 atoms): 81 to 1,701 s each on 16 vCPUs (AMD EPYC, Intel Xeon).", "rev-vdW-DF2 single point on a slab, with a search for lower electronic states, 3 runs (112 to 153 atoms): 55 to 534 s each on 16 vCPUs (AMD EPYC).", "r²SCAN+rVV10 single point on a slab, with a search for lower electronic states, 2 runs (112 to 153 atoms): 202 to 633 s each on 16 vCPUs (AMD EPYC, Intel Xeon).", "optB88-vdW single point on a slab, with a search for lower electronic states, 2 runs (112 to 153 atoms): 47 to 88 s each on 16 vCPUs (AMD EPYC).", "RPBE single point on a slab, with a search for lower electronic states, 2 runs (112 to 153 atoms): 48 to 234 s each on 16 vCPUs (AMD EPYC, Intel Xeon).", "rev-vdW-DF2 force constants of an adsorbate by finite differences in the DFT code, 7 runs (153 atoms): 929 to 6,604 s each on 16 vCPUs (AMD EPYC, Intel Xeon)."]}